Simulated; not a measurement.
{"formula": "NiMnIn2O6", "space_group": "P2_1/c", "property": "magnetic ordering temperature, exchange couplings and magnons", "method": {"name": "r²SCAN+U (U = 2.4 eV on Ni and 1.7 eV on Mn) fit to collinear orders' energies, with a classical Monte Carlo", "program": "The DFT code and UppASD 6.0.2", "known_error": "On oxides and fluorides with a U it was mostly too low, and came within a quarter of the measured ordering temperature for 7 of 9 in our first test but only 1 of 11 in a second, where it gave 0.1 to 2 times the measured one, and it was far too high for a ferromagnetic iodide."}, "notes": ["The couplings are from the energies of collinear orders, with the relaxed crystal held. 24 runs were made, in cells of up to 40 atoms. The k-meshes have 24 to 54 points.", "The Curie–Weiss temperature is much rougher than an ordering temperature, and can have the wrong sign where couplings compete.", "A coupling's neighbours are the number of such pairs that an atom of its first site has, on average.", "With a U the couplings and magnons may still be too strong. Classical spins order too low, which can hide that in the temperature.", "The remaining notes are on the crystal's structure and ground state.", "In our tests on oxides, the gap in r²SCAN with a U missed measured ones by 0.5 eV on average, and was about as often too wide as too narrow.", "r²SCAN+U can choose the wrong magnetic order, or give one to a crystal that really has none."], "structure": {"cell": {"a": 5.14, "b": 5.351, "c": 9.138, "beta": 124.03}, "sites": [["Ni", "2a", 0, 0, 0], ["Mn", "2d", 0.5, 0, 0.5], ["In", "4e", 0.2247, 0.0631, 0.7473], ["O", "4e", 0.1406, 0.1895, 0.4376], ["O", "4e", 0.245, 0.7062, 0.4281], ["O", "4e", 0.3882, 0.0577, 0.2621]], "relaxed_in": "r²SCAN+U (U = 2.4 eV on Ni and 1.7 eV on Mn)", "starting_structure": "a calculated one from the Materials Project"}, "values": {"curie_temperature_K": 87, "mean_field_temperature_K": 129, "curie_weiss_temperature_K": 120, "model_keeps_the_order": true, "magnon_bandwidth_meV": 60, "spin_wave_stiffness_meV_Å2": 51, "exchange_stiffness_pJ_per_m": 0.98, "mean_spins_with_what_they_induce_μB": {"Ni": 2.0, "Mn": 3.0}, "chief_couplings": [{"pair": "Ni–Mn", "distance_Å": 3.71, "neighbours": 4, "J_meV": 6.41}, {"pair": "Ni–Mn", "distance_Å": 3.79, "neighbours": 2, "J_meV": 5.23}, {"pair": "Ni–Ni", "distance_Å": 5.14, "neighbours": 2, "J_meV": -0.37}, {"pair": "Ni–Ni", "distance_Å": 5.3, "neighbours": 4, "J_meV": -0.32}, {"pair": "Ni–Ni", "distance_Å": 5.3, "neighbours": 4, "J_meV": -0.19}, {"pair": "Ni–Ni", "distance_Å": 5.35, "neighbours": 2, "J_meV": 0.38}, {"pair": "Ni–Ni", "distance_Å": 7.42, "neighbours": 2, "J_meV": -1.32}, {"pair": "Mn–Mn", "distance_Å": 5.14, "neighbours": 2, "J_meV": -0.72}, {"pair": "Mn–Mn", "distance_Å": 5.29, "neighbours": 4, "J_meV": 0.24}, {"pair": "Mn–Mn", "distance_Å": 5.35, "neighbours": 2, "J_meV": -0.32}]}, "measured": ["The measured magnetic order is antiferromagnetic, in an incommensurate pattern (quoted by Majumder et al., arXiv:2203.03676, 2022).", "A real order can be non-collinear, or repeat over a longer distance than any of the few arrangements that are calculated."], "ground_state": {"method": "r²SCAN+U", "program": "dft", "energy_above_hull_meV_per_atom": 43, "magnetic_order": "ferromagnetic"}, "notes_on_the_results": {"notes": ["They are fitted to E = −Σ J e·e over pairs of unit vectors, so a positive J favours parallel spins. There are 15 couplings, out to 7.4 Å, which take in those of longer bonds. Of the couplings, 4 are too small to tell from none, and taken as none. The fit has no separate term for 2 bonds within that reach. The fit misses the energies by 0.11 meV per spin, where those energies span 36 meV per spin.", "All of one atom's couplings add up to: Ni +31.4, Mn +35.0 meV.", "In the model this order is stable against every small turn, so no spiral, canting or other order lies lower.", "The magnons are from linear spin-wave theory without anisotropy. Their stiffness is the geometric mean of three principal values that run from 40 to 58 meV Å².", "With the same couplings, quantum spins that all had one S would have mean-field and Curie–Weiss temperatures (S + 1)/S times as large as these classical ones. But the model's moments differ in size, and if the real spins do too, no such factor holds."]}, "run_times": {"this_property": ["r²SCAN+U single point, 22 runs (spin-polarised): from 19 s (20 atoms, 54 k-points) to 91 s (40 atoms, 36 k-points) on 16 vCPUs, summing to 17 min.", "r²SCAN+U single point, 2 runs (20 atoms, 54 k-points, spin-polarised): 62 to 70 s each on 4 vCPUs (Intel Xeon).", "UppASD, classical Heisenberg Monte Carlo temperature scan with the model's ground state and spin waves (4 spins and 34 couplings per cell, supercells of some thousands of spins): 20 s on 16 vCPUs (AMD EPYC).", "Together these used 4.7 vCPU-hours."]}}